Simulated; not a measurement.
{"formula": "La2ZnPtO6", "space_group": "P2_1/c", "property": "point defect", "of": {"defect": "Li on Zn's site"}, "method": {"name": "HSE06 supercell at one k-point, with the atoms held where r²SCAN left them after a search in PBEsol, and corrected for its size", "program": "VASP 6.6.1, with our DFT code for the band gap and the permittivities, and pydefect 0.10.1 for the correction", "known_error": "Only two deep acceptors' levels were checked, which were 0.06 and 0.13 eV deeper than measured; it binds localised holes less deeply than our study in r²SCAN, by up to 2 eV in the widest gaps."}, "notes": ["Charges from +1 to −1 were calculated, in a supercell of 80 atoms whose images lie 11.2 Å apart. There, at one mean-value k-point, away from Γ, VASP relaxed ten defect structures with PBEsol, and then, with r²SCAN, the best at each charge that the defect held. A relaxation stops, often at its first step in the second functional, once it is predicted to gain under 4 meV more in the first or 8 meV in the second, and that gain is counted. One that runs out of steps may have up to 50 meV left. The size correction (after Kumagai and Oba) uses a static permittivity of 20 to 21 by axis.", "Only the nearest neighbours are listed, so longer bonds may be left out.", "In such a compound of Pt, HSE06's gap may be too wide as well as too narrow, and the levels' depths err with it.", "The remaining notes are on the crystal's structure and ground state.", "The gap of an oxide of Zn, Cd, In or tetravalent Sn in r²SCAN is often half the real one."], "caution": "Some of these results are doubtful; see the notes after them.", "structure": {"cell": {"a": 5.591, "b": 5.7, "c": 9.703, "beta": 125.19}, "sites": [["La", "4e", 0.2607, 0.0494, 0.7495], ["Zn", "2a", 0, 0, 0], ["Pt", "2d", 0.5, 0, 0.5], ["O", "4e", 0.1648, 0.0213, 0.2525], ["O", "4e", 0.2553, 0.7037, 0.0464], ["O", "4e", 0.3462, 0.2106, 0.0475]], "relaxed_in": "r²SCAN", "starting_structure": "a calculated one from the Open Quantum Materials Database"}, "values": {"host_band_gap_eV": 3.35, "stable_charges": [0, -1], "further_charges_may_be_stable": true, "transition_levels": [{"charges": "0/-1", "above_valence_band_eV": null, "below_conduction_band_eV": null}]}, "ground_state": {"method": "r²SCAN", "program": "our DFT code", "energy_above_hull_meV_per_atom": 0, "magnetic_order": "none"}, "notes_on_the_results": {"notes": ["VASP then ran HSE06 on two of the defect's structures and on the perfect cell, with the atoms held. Those are the states that were stable in r²SCAN or might become so, and the hybrid hasn't tested any other charge. The valence-band top is the perfect cell's highest level, moved by r²SCAN's step from its k-point to the true top, and the gap of 3.3 eV is HSE06's by our DFT code. These values leave out spin–orbit coupling, which narrows the ground state's gap by 0.10 eV.", "As the Fermi level rises through the gap, the defect's charge goes from 0 to −1. (0/−1) isn't settled: at a charge of 0, the study in r²SCAN, with self-interaction taken out, traps its hole, and the hybrid binds it less than that study does, and by under 0.6 eV if at all, on a structure from that study. It isn't known whether the defect can turn positive.", "Counting from the valence-band top, the study from r²SCAN's energies, in the same gap, has (0/−1) at 0.43 eV. That study's energy at a charge of 0 isn't plain r²SCAN's, whose self-interaction tends to spread a carrier. The trapped hole's energy is taken from its orbital, as calculated in the same structure without that carrier.", "At a charge of −1, it has 6 O at 2.05 to 2.13 Å, where Zn had 6 O at 2.07 to 2.09 Å.", "With self-interaction taken out, the study in r²SCAN traps a hole 0.43 eV from the valence-band top, at a charge of 0. Methods can differ by half an eV or more on such a carrier, even on one structure.", "These further numbers aren't settled. A state at a charge of 0 isn't counted, since a carrier is bound less than in r²SCAN with its self-interaction taken out. If it is counted, then by HSE06's own states, at 0 and −1, (0/−1) lies 0.24 eV above the valence-band top. The energy of so spread a hole depends on the cell. At its one k-point, the perfect crystal's highest filled level lies 0.16 eV below the valence-band top, and the hole gains up to 0.13 eV by exchange with itself.", "No starting structure put a second hole into the first one's distortion, so a state with two may lie lower than any here, which would deepen its level or add one."]}, "run_times": {"this_property": ["Our DFT code, r²SCAN single point (20 atoms, 36 k-points): 14 s on 4 vCPUs (AMD EPYC).", "Our DFT code, HSE06 single point (20 atoms, 32 k-points): 90 s on 16 vCPUs (AMD EPYC).", "Our DFT code, r²SCAN single point with band energies (20 atoms, 72 k-points, bands at 4 k-points): 20 s on 4 vCPUs (AMD EPYC).", "Our DFT code, r²SCAN DFPT Γ-point phonons, permittivity and Born charges with their ground state (20 atoms, 75 k-points, further k-points of its own for the field's response): 84 s on 16 vCPUs (AMD EPYC).", "pydefect, finite-size charge corrections, 17 runs: 2 to 5 s each on 4 vCPUs, summing to 46 s.", "Its runs, timed or not, include those on the perfect crystal, and the semilocal search for the defect's structures."]}}